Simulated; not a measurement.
{"title": "PH₂* → PH* + H*, at the two atoms of one dimer (Si–PH₂ and Si–H) on Si(001)-2×1, strained by −1.5% in its plane", "sort": "decomposition of an adsorbed fragment", "process": "epitaxy on Si from the vapour, or its doping, pretreatment or contamination", "equation": "PH₂* → PH* + H*", "surface": "Si(001)-2×1, strained by −1.5% in its plane: rows of dimers, eight to a cell. It is clean but for the reacting site. The site is the two atoms of one dimer (Si and Si), of which the first bears PH₂ and the second H. In the equation, * marks a group on the surface.", "series": [{"series": "decomposition of an adsorbed fragment, as the strain changes (reaction: PH₂* → PH* + H*; crystal: Si; face: (001)-2×1; cover of the other sites: none; other atom's group: H; at the two atoms of one dimer (Si–PH₂ and Si–H))", "what_changes": "the strain", "here": "strained by −1.5% in its plane"}, {"series": "decomposition of an adsorbed fragment, as the reaction changes (crystal: Si; face: (001)-2×1; cover of the other sites: none; site: the two atoms of one dimer; other atom's group: H; strain: strained by −1.5% in its plane)", "what_changes": "the reaction", "here": "PH₂* → PH* + H*, at the two atoms of one dimer (Si–PH₂ and Si–H)"}, {"series": "decomposition of an adsorbed fragment, as the crystal changes (reaction: PH₂* → PH* + H*; face: (001)-2×1; cover of the other sites: none; site: the two atoms of one dimer; other atom's group: H; strain: strained by −1.5% in its plane)", "what_changes": "the crystal", "here": "Si, at the two atoms of one dimer (Si–PH₂ and Si–H)"}], "method": {"slab": "The slab has 7 atomic layers, and was built, before its strain, at the bulk's r²SCAN+rVV10 lattice constants. Its lowest two layers are held, as is the underside's ending of H. The top's reconstruction and cover were chosen, and weren't tested against others. For this record DFT relaxed all but the 64 held atoms of the slab's 148 (Si₁₁₂PH₃₅), in a periodic cell of 15.14 by 15.14 Å at 90° (2.29 nm²) that is 25 Å high.", "dft": "Plane-wave PAW DFT in our DFT code, with a cutoff of 510 eV (around which the plane waves fade out), the single k-point (0.25, 0.25), Gaussian smearing of 0.02 eV and a dipole correction. Structures were converged on r²SCAN+rVV10's own forces, to 0.03 eV/Å unless a doubt says otherwise, by our optimiser, in which a learned potential only chooses the next point. Each energy is then a single point with a search for lower electronic states, magnetic ones included. The values in HSE06-D3(BJ), rev-vdW-DF2 and RPBE are such single points on r²SCAN+rVV10's structures, and not those methods' own minima or saddles. RPBE has no dispersion term, so can put a state that dispersion binds, as it does a large adsorbed molecule, far too high.", "search": "Paths were searched with the potential PET-MAD (PET-MAD-S 1.6, learned from r²SCAN without spin), with D3(BJ) added. From 16 choices of reacting atoms it relaxed 112 poses with the bonds half made, tried to climb from 16 of them to saddles, and drove the bonds from 10 other starts, and found 10 paths, repeats included. The choices were of these sorts: the group's H moves to a surface Si atom that is two bonds from its site, and its P atom bonds to a surface Si atom that is bonded to its site; the group's H moves to a surface Si atom that is two bonds from its site, and its P atom bonds to a surface Si atom that is two bonds from its site; the group's H moves to a surface Si atom that is two bonds from its site, and its P atom bonds to a surface Si atom that is three or more bonds from its site; the group's H moves to a surface Si atom that is three or more bonds from its site, and its P atom bonds to a surface Si atom that is bonded to its site; the group's H moves to a surface Si atom that is three or more bonds from its site, and its P atom bonds to a surface Si atom that is two bonds from its site; the group's H moves to a surface Si atom that is three or more bonds from its site, and its P atom bonds to a surface Si atom that is three or more bonds from its site. 3 of the lowest paths were then tried in DFT. The record gives one that runs downhill from the gas if there is one, and otherwise the lowest, preferring those without side reactions. Each saddle has a negative curvature in DFT, and was followed down on both sides. A lower path, or another reaction altogether, may exist.", "zero_point_terms": "They are harmonic, from the vibrations of 12 atoms at and around the reacting bonds, with all the others held. Each is for r²SCAN+rVV10's own states, and needn't suit a method whose value is between others.", "warnings": "The optimiser's points go through the program's interface for dynamics, which can warn of a trajectory's energy whenever the search jumps to an unrelated structure. A real change of electronic state at a given structure shows against its single point, and is then listed as a doubt."}, "known_errors": ["This sort of step missed our check against measurements. Against a barrier that we estimated from the measured lifetime of SiH₃ on Si(001) and an assumed prefactor, with zero-point terms added and the lowest of our mechanisms, r²SCAN+rVV10 was 0.34 eV too low (36% of its size). On the same structures the error was 0.34 eV (37%) in HSE06-D3(BJ), 0.53 eV (56%) in rev-vdW-DF2, 0.40 eV (43%) in RPBE.", "In 94 random steps of this kind, a second search with two to four times the tries found a path more than 0.1 eV lower, or one with no barrier, in 6, where barriers averaged 1.0 eV. Six slower ones hadn't ended, and neither search can find a mechanism that wasn't among its routes.", "On our structures, mostly of non-metals, VASP's single points repeated 133 of r²SCAN+rVV10's barriers to 0.008 eV on average (1% of their mean size), and 159 reaction energies to 0.012 eV (1%). A finer k-mesh moved such values by under 0.01 eV on average (under 1%), and by 0.17 eV at most.", "Energies are electronic ones, extrapolated to no smearing, with no zero-point, thermal or entropy terms and no spin–orbit coupling. They hold for this slab and coverage, and the slab's size wasn't varied for this case."], "doubts": ["Some of these results are doubtful; see the notes after them."], "reacting_bonds": {"site_and_mechanism": "the group's H moves to a surface Si atom that is two bonds from its site, and its P atom bonds to a surface Si atom that is two bonds from its site", "bonds_to_form": ["H147–Si15", "P146–Si7"], "bonds_to_break": ["P146–H147"]}, "outcome": "Two saddles were found on the path.", "values": [{"quantity": "barrier", "definition": "The energy of saddle 1 less that of the surface before the step. It's the path's largest rise from a minimum to a later saddle. The path itself starts 0.14 eV above the latter, and no barrier between those two was calculated.", "eV": {"r²SCAN+rVV10": 0.86, "HSE06-D3(BJ)": 1.03, "rev-vdW-DF2": 0.98, "RPBE": 1.02}, "agreement": "The slab's 3 methods with dispersion span 0.17 eV, or 20% of r²SCAN+rVV10's value.", "zero_point_term_to_add_eV": {"r²SCAN+rVV10": -0.11}}, {"quantity": "reverse barrier", "definition": "The energy of saddle 1 less that of the path's end. It's the largest such rise on the way back from the path's end.", "eV": {"r²SCAN+rVV10": 1.26, "HSE06-D3(BJ)": 1.28, "rev-vdW-DF2": 1.09, "RPBE": 1.08}, "agreement": "The slab's 3 methods with dispersion span 0.19 eV, or 15% of r²SCAN+rVV10's value.", "zero_point_term_to_add_eV": {"r²SCAN+rVV10": -0.11}}, {"quantity": "reaction energy", "definition": "The energy of the path's end less that of the surface before the step. It's negative where the step releases energy. The product is the minimum in which this path ends, and may not be the lowest.", "eV": {"r²SCAN+rVV10": -0.4, "HSE06-D3(BJ)": -0.26, "rev-vdW-DF2": -0.11, "RPBE": -0.07}, "agreement": "The slab's 3 methods with dispersion agree on the sign, and span 0.29 eV, or 72% of r²SCAN+rVV10's value. RPBE, without dispersion, has the same sign as r²SCAN+rVV10.", "zero_point_term_to_add_eV": {"r²SCAN+rVV10": 0.0}}, {"quantity": "reaction energy to the lowest product found", "definition": "The same equation's energy, to the lowest product of a separate search over sites and conformers, which was built by rule and relaxed by DFT. No path to that product was calculated. This case's series take this value. Its route or site, before it relaxed: the group's P atom bridges to a Si atom of the next dimer along the row, and what it loses takes that dimer's other atom. In it Si15 is bonded to Si27, P146, Si16 and Si31; Si16 is bonded to H147, Si28, Si32 and Si15; P146 is bonded to H148, Si15 and Si11; H147 is bonded to Si16.", "eV": {"r²SCAN+rVV10": -0.69, "HSE06-D3(BJ)": -0.6, "rev-vdW-DF2": -0.59, "RPBE": -0.53}, "agreement": "The slab's 3 methods with dispersion agree on the sign, and span 0.10 eV, or 14% of r²SCAN+rVV10's value. RPBE, without dispersion, has the same sign as r²SCAN+rVV10."}], "rate_constants": {"about": "log₁₀ of rates in s⁻¹ over one saddle at one site, by harmonic transition-state theory. Each takes its method's energies, and r²SCAN+rVV10's quantum vibrations of the atoms that the zero-point terms cover, with those under 50 cm⁻¹ raised to that. The spread is that of the methods with dispersion. It isn't the whole error, since tunnelling, other paths, anharmonic motion and the other atoms' entropy are left out. None is given where a barrier is too low for the theory, or from a molecule that the method binds by under 3kT. They haven't been checked against measurements, and aren't rates of growth or etching.", "tables": [{"of": "From the surface before the step over saddle 1.", "rates": [{"celsius": 400, "log10_per_second": {"r²SCAN+rVV10": 6.8, "HSE06-D3(BJ)": 5.5, "rev-vdW-DF2": 5.9, "RPBE": 5.6}, "spread_in_decades": 1.3}, {"celsius": 600, "log10_per_second": {"r²SCAN+rVV10": 8.2, "HSE06-D3(BJ)": 7.2, "rev-vdW-DF2": 7.4, "RPBE": 7.2}, "spread_in_decades": 1.0}, {"celsius": 800, "log10_per_second": {"r²SCAN+rVV10": 9.0, "HSE06-D3(BJ)": 8.2, "rev-vdW-DF2": 8.4, "RPBE": 8.3}, "spread_in_decades": 0.8}, {"celsius": 1000, "log10_per_second": {"r²SCAN+rVV10": 9.6, "HSE06-D3(BJ)": 8.9, "rev-vdW-DF2": 9.1, "RPBE": 9.0}, "spread_in_decades": 0.7}]}, {"of": "Backwards from the path's end over saddle 1.", "rates": [{"celsius": 400, "log10_per_second": {"r²SCAN+rVV10": 4.8, "HSE06-D3(BJ)": 4.6, "rev-vdW-DF2": 6.0, "RPBE": 6.1}, "spread_in_decades": 1.4}, {"celsius": 600, "log10_per_second": {"r²SCAN+rVV10": 6.9, "HSE06-D3(BJ)": 6.7, "rev-vdW-DF2": 7.8, "RPBE": 7.9}, "spread_in_decades": 1.1}, {"celsius": 800, "log10_per_second": {"r²SCAN+rVV10": 8.2, "HSE06-D3(BJ)": 8.0, "rev-vdW-DF2": 8.9, "RPBE": 9.0}, "spread_in_decades": 0.9}, {"celsius": 1000, "log10_per_second": {"r²SCAN+rVV10": 9.1, "HSE06-D3(BJ)": 9.0, "rev-vdW-DF2": 9.7, "RPBE": 9.7}, "spread_in_decades": 0.7}]}]}, "notes": ["HSE06-D3(BJ)'s values are less sure, since the program warned of the surface before the step, saddle 1, saddle 2 and the path's end (dispersion reference change)."], "states": {"about": "All of these are r²SCAN+rVV10's, unless a key names another method. An atom's number is its place in the cell, and a bonded neighbour is any atom within about 1.3 times the sum of the covalent radii, which at a saddle can be a mere contact. Energies count from the surface before the step, with any arriving gas far away. An imaginary wavenumber is from DFT's curvature along a direction that the optimiser's model gave, so its size is a lower limit. Stiff vibrations are the harmonic ones above 1300 cm⁻¹, of the atoms around the reacting bonds alone. Bader's charges are left out where their basins were doubtful, and on a slab with covalent bonds between like atoms, where their signs can mislead. Löwdin's are on another scale, and are too positive by the electrons that their orbitals miss, as their mean shows. Atoms' moments are Hirshfeld's. A slab's gap and edges are those of the whole thin slab at its k-points, surface states and underside included, so they aren't the material's own. Those points omit Γ, so they can overstate even the slab's gap, and serve only to compare states. The dipole is the whole cell's, and is positive where its positive end is on top.", "in_order": [{"state": "the surface before the step", "is": "a minimum", "energy_eV": 0.0, "lengths_Å": {"H147–Si15": 3.33, "P146–Si7": 4.11, "P146–H147": 1.42}, "stiff_vibrations_per_cm": [2333, 2355], "bonded_neighbours_Å": {"Si7": "Si8 2.32, Si19 2.37, Si23 2.38", "Si15": "Si16 2.32, Si31 2.37, Si27 2.38", "P146": "H147 1.42, H148 1.43, Si11 2.27", "H147": "P146 1.42"}, "loewdin_charges_e": {"Si7": -0.13, "Si15": -0.14, "P146": 0.0, "H147": 0.05, "mean of all atoms": 0.04}, "gap_eV": {"r²SCAN+rVV10": 0.8, "HSE06-D3(BJ)": 1.19}, "band_edges_from_the_vacuum_eV": {"r²SCAN+rVV10": {"highest_filled": -5.41, "lowest_empty": -4.61}, "HSE06-D3(BJ)": {"highest_filled": -5.58, "lowest_empty": -4.4}}, "dipole_e_Å": -0.27}, {"state": "the path's start", "is": "a minimum", "energy_eV": 0.14, "lengths_Å": {"H147–Si15": 3.62, "P146–Si7": 4.11, "P146–H147": 1.42}}, {"state": "saddle 1", "is": "a saddle", "energy_eV": 0.86, "lengths_Å": {"H147–Si15": 1.7, "P146–Si7": 5.09, "P146–H147": 1.86}, "angles_deg": {"P146–H147–Si15": 144, "H147–P146–Si7": 138}, "imaginary_wavenumber_per_cm": 1068, "stiff_vibrations_per_cm": [2325], "bonded_neighbours_Å": {"Si7": "Si8 2.32, Si19 2.37, Si23 2.38", "Si15": "H147 1.70, Si27 2.33, Si31 2.36, Si16 2.37", "P146": "H148 1.43, Si11 2.27", "H147": "Si15 1.70"}, "loewdin_charges_e": {"Si7": -0.13, "Si15": 0.12, "P146": 0.01, "H147": -0.03, "mean of all atoms": 0.04}, "moments_muB": {"cell": 0.0, "Si16": 0.55, "P146": -0.44, "Si15": -0.18}, "gap_eV": {"r²SCAN+rVV10": 0.66, "HSE06-D3(BJ)": 1.02}, "dipole_e_Å": -0.24}, {"state": "intermediate 1", "is": "a minimum", "energy_eV": 0.23, "lengths_Å": {"H147–Si15": 1.49, "P146–Si7": 4.19, "P146–H147": 3.91}}, {"state": "saddle 2", "is": "a saddle", "energy_eV": 0.29, "lengths_Å": {"H147–Si15": 1.49, "P146–Si7": 3.21, "P146–H147": 4.83}, "angles_deg": {"P146–H147–Si15": 95, "H147–P146–Si7": 139}, "imaginary_wavenumber_per_cm": 64, "stiff_vibrations_per_cm": [2171, 2320], "bonded_neighbours_Å": {"Si7": "Si8 2.34, Si23 2.37, Si19 2.39", "Si15": "H147 1.49, Si31 2.35, Si27 2.35, Si16 2.39", "P146": "H148 1.43, Si11 2.25", "H147": "Si15 1.49"}, "loewdin_charges_e": {"Si7": -0.09, "Si15": 0.17, "P146": -0.05, "H147": -0.04, "mean of all atoms": 0.04}, "moments_muB": {"cell": 0.0, "Si16": 0.59, "P146": -0.59}, "gap_eV": {"r²SCAN+rVV10": 0.66, "HSE06-D3(BJ)": 1.02}, "dipole_e_Å": -0.27}, {"state": "the path's end", "is": "a minimum", "energy_eV": -0.4, "lengths_Å": {"H147–Si15": 1.49, "P146–Si7": 2.38, "P146–H147": 5.71}, "stiff_vibrations_per_cm": [2169, 2314], "bonded_neighbours_Å": {"Si7": "Si23 2.31, Si8 2.39, Si19 2.40, P146 2.38", "Si15": "H147 1.49, Si31 2.36, Si27 2.36, Si16 2.39", "P146": "H148 1.43, Si7 2.38, Si11 2.39", "H147": "Si15 1.49"}, "loewdin_charges_e": {"Si7": 0.14, "Si15": 0.17, "P146": -0.06, "H147": -0.04, "mean of all atoms": 0.04}, "moments_muB": {"cell": 0.0, "Si16": 0.59, "Si8": -0.58}, "gap_eV": {"r²SCAN+rVV10": 0.68, "HSE06-D3(BJ)": 1.04}, "dipole_e_Å": -0.19}]}, "structures": {"about": "Positions in Å of the reacting groups and the atoms that hold them, with the vacuum along +z. The slab is periodic in its plane, so two bonded atoms may be printed a cell apart. The minima and saddles are r²SCAN+rVV10's.", "the path's start": "Si7 8.10 3.81 15.37; Si8 10.31 3.75 14.64; Si11 8.22 7.54 15.12; Si15 8.33 11.35 15.00; Si16 10.64 11.38 14.96; Si19 7.66 2.01 13.91; Si23 7.69 5.62 13.88; Si27 7.67 9.43 13.85; Si31 7.66 13.25 13.85; P146 7.45 7.42 17.24; H147 7.61 8.81 17.48; H148 6.09 7.56 16.85", "saddle 1": "Si7 8.12 3.81 15.39; Si8 10.32 3.76 14.65; Si11 8.24 7.68 15.10; Si15 8.28 11.20 15.07; Si16 10.65 11.34 15.02; Si19 7.66 2.00 13.92; Si23 7.66 5.66 13.97; Si27 7.72 9.44 13.65; Si31 7.63 13.18 13.94; P146 7.56 8.58 17.07; H147 7.81 10.30 16.42; H148 6.20 8.67 16.64", "saddle 2": "Si7 8.10 3.96 15.35; Si8 10.32 3.77 14.66; Si11 8.24 7.48 15.10; Si15 8.28 11.37 15.12; Si16 10.67 11.36 15.04; Si19 7.64 2.06 13.97; Si23 7.71 5.65 13.74; Si27 7.65 9.45 13.92; Si31 7.66 13.24 13.84; P146 7.55 6.62 17.06; H147 7.73 11.42 16.50; H148 6.20 6.50 16.59", "the path's end": "Si7 8.29 4.11 15.07; Si8 10.66 3.84 15.03; Si11 8.28 7.29 15.06; Si15 8.27 11.33 15.16; Si16 10.66 11.35 15.08; Si19 7.61 2.05 14.03; Si23 7.77 5.70 13.47; Si27 7.63 9.36 14.02; Si31 7.65 13.21 13.88; P146 7.65 5.70 16.72; H147 7.74 11.41 16.55; H148 6.29 5.70 16.28"}, "notes_on_the_results": {"doubts": ["In at least one state a bare dimer is flat, with opposed spins, where the clean face's are buckled. ", "The program warned of the lowest product in HSE06-D3(BJ) (dispersion reference change)."]}, "run_times": ["relaxations with the learned potential PET-MAD and D3(BJ) (148 atoms): 51 s on 8 vCPUs (AMD EPYC).", "r²SCAN+rVV10 relaxation in our DFT code, with the learned potential PET-MAD choosing the steps, 12 runs (148 atoms): 54 to 516 s each on 16 vCPUs (AMD EPYC, Intel Xeon).", "r²SCAN+rVV10 single point in our DFT code, with a search for lower electronic states, 20 runs (148 atoms): 154 to 682 s each on 16 vCPUs (AMD EPYC).", "search for the step's paths with the learned potential PET-MAD and D3(BJ) (148 atoms): 5,005 s on 16 vCPUs (AMD EPYC).", "r²SCAN+rVV10 search for saddles and their ends in our DFT code, with the learned potential PET-MAD choosing the steps, 2 runs (148 atoms): 1,304 to 5,768 s each on 16 vCPUs (AMD EPYC).", "rev-vdW-DF2 single point in our DFT code, with a search for lower electronic states, 2 runs (148 atoms): 66 to 291 s each on 16 vCPUs (AMD EPYC, Intel Xeon).", "RPBE single point in our DFT code, with a search for lower electronic states, 2 runs (148 atoms): 44 to 57 s each on 16 vCPUs (AMD EPYC).", "HSE06-D3(BJ) single point in our DFT code, with a search for lower electronic states (148 atoms): 18 s on one H200.", "rev-vdW-DF2 single points on 3 structures in our DFT code, with a search for lower electronic states (148 atoms): 348 s on 16 vCPUs (AMD EPYC).", "RPBE single points on 3 structures in our DFT code, with a search for lower electronic states (148 atoms): 307 s on 16 vCPUs (AMD EPYC).", "HSE06-D3(BJ) single points on 3 structures in our DFT code, with a search for lower electronic states (148 atoms): 55 s on one H200.", "r²SCAN+rVV10 force constants by finite differences in our DFT code, 4 runs (148 atoms): 1,151 to 7,186 s each on 16 vCPUs (AMD EPYC, Intel Xeon).", "search for the lowest product with the learned potential PET-MAD and D3(BJ) (148 atoms): 369 s on 16 vCPUs (Intel Xeon).", "HSE06-D3(BJ) single point in our DFT code, with a search for lower electronic states (148 atoms): 536 s on 16 vCPUs (AMD EPYC)."]}